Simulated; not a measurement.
{"formula": "Ba3CaTc2N6", "space_group": "P-3m1", "property": "band gap", "method": {"name": "HSE06, without phonons or spin–orbit coupling, but for the values that name the coupling", "program": "dft", "known_error": "In our tests on 150 semiconductors to which it gave 1 to 4 eV, HSE06 missed the measured gap by 0.3 eV on average, and was up to about 1 eV too narrow in ionic ones."}, "structure": {"cell": {"a": 6.249, "c": 7.242}, "sites": [["Ba", "1a", 0, 0, 0], ["Ba", "2d", "1/3", "2/3", 0.299], ["Ca", "1b", 0, 0, 0.5], ["Tc", "2d", "1/3", "2/3", 0.7639], ["N", "6i", 0.1733, 0.8267, 0.7147]], "relaxed_in": "r²SCAN", "starting_structure": "a calculated one from the Alexandria database"}, "values": {"band_gap_eV": 2.01, "gap_type": "indirect", "valence_top_at": "Γ", "conduction_bottom_at": "A", "least_direct_gap_eV": 2.07, "least_direct_gap_at": "A", "band_gap_with_spin_orbit_eV": 1.98}, "ground_state": {"method": "r²SCAN", "program": "dft", "energy_above_hull_meV_per_atom": 0, "band_gap_eV": 1.29, "magnetic_order": "none"}, "notes_on_the_results": {"notes": ["The gap with spin–orbit coupling is HSE06's, less the 0.03 eV that the coupling takes from the gap in r²SCAN on this structure."]}, "run_times": {"this_property": ["HSE06 single point (12 atoms, 72 k-points): 25 s on 16 vCPUs (Intel Xeon).", "r²SCAN+SOC single point with band energies (12 atoms, 4×4×4 k-mesh, with a search for the band edges over many further k-points): 21 s on 16 vCPUs (Intel Xeon).", "Together these used 12 vCPU-minutes.", "Of these, the runs added for a study of the band edges with spin–orbit coupling (methods run: r²SCAN+SOC) used 5.6 vCPU-minutes.", "A calculation may also rest on runs that weren't added for it."]}}